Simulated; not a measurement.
{"formula": "MgRu2Ga2", "space_group": "P4/mbm", "property": "plasma frequency and Fermi velocity", "method": {"name": "r²SCAN", "program": "The DFT code and BoltzTraP2 26.3.1", "known_error": "In our tests on 28 metals, its plasma frequencies missed the measured ones by 13% in the median and were mostly too high, most of all in the magnets Fe and FeSn, at 1.7 and 2.6 times the measured."}, "notes": ["BoltzTraP2 interpolated the bands from 357 irreducible k-points. The sums over the Fermi surface are at 300 K, without spin–orbit coupling. The plasma frequency is Drude's, unscreened. All electrons are taken to have one mean free path λ, which isn't calculated. Correlations that make electrons heavier are left out."], "structure": {"cell": {"a": 6.911, "c": 3.076}, "sites": [["Mg", "2a", 0, 0, 0], ["Ru", "4h", 0.1606, 0.6606, 0.5], ["Ga", "4g", 0.3653, 0.8653, 0]], "relaxed_in": "r²SCAN", "starting_structure": "a calculated one from the Open Quantum Materials Database"}, "values": {"plasma_frequency_eV": 2.44, "rms_fermi_velocity_1e5_m_per_s": 3.0, "resistivity_times_mean_free_path_1e-16_ohm_m2": 26.5, "lowest_plasma_frequency_eV": 2.36, "highest_plasma_frequency_eV": 2.6, "resistivity_times_mean_free_path_along_best_axis_1e-16_ohm_m2": 23.5, "resistivity_times_mean_free_path_along_worst_axis_1e-16_ohm_m2": 28.3}, "ground_state": {"method": "r²SCAN", "program": "dft", "energy_above_hull_meV_per_atom": 0, "magnetic_order": "none"}, "notes_on_the_results": {"notes": ["The plasma frequency is 2.36 eV in the ab plane and 2.60 along c, with a root mean square of 2.44. On their own k-mesh, these sums have 0.37 states per eV and atom at the Fermi level.", "The resistivity times λ is 28.3 × 10⁻¹⁶ Ω m² in the ab plane and 23.5 along c, with a harmonic mean of 26.5."]}, "run_times": {"this_property": ["r²SCAN single point with band energies (10 atoms, 288 k-points, bands at 66 k-points): 16 s on 4 vCPUs (AMD EPYC).", "r²SCAN single point with band energies, 4 runs (10 atoms, 288 k-points): from 9 s (bands at 150 k-points) to 15 s (bands at 320 k-points) on 16 vCPUs (AMD EPYC), summing to 49 s.", "BoltzTraP2, band interpolation and Boltzmann transport, 3 runs (10 atoms, 6 bands): from 4 s (66 irreducible k-points) to 5 s (357 irreducible k-points) on 4 vCPUs (AMD EPYC), summing to 13 s.", "Together these used 15 vCPU-minutes."]}}